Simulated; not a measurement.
{"material": "amorphous SiO₂/largely crystalline HfO₂ with an oxide layer of 50% Ca and 50% Sr", "family": "dipole layers between amorphous silica and largely crystalline hafnia", "design": {"dopant": "Sr", "codopant": "Ca", "share": 50}, "added_cations_1e14_per_cm2": {"Ca": 3.63, "Sr": 3.63}, "method": "Learned potentials made this structure. NEP89 quenched the two films, and PET-MAD relaxed them, and then, with every mass set to 25 u, melted the middle of the stack at 5000 K, held it at 3200 K for 4.5 ps, cooled it to 1400 K in 9 ps and then to 100 K, and relaxed it. r²SCAN at 500 eV (PAW, Γ point, dipole correction) then relaxed it for up to 12 steps, towards 0.12 eV/Å. Atoms tagged 0 stayed where the potentials put them, and those tagged 2 moved as one body. The undoped stacks' and crystalline oxides' values were calculated beforehand in the DFT code, with the same PAW files. A threshold shift is the vacuum step of a blank, which is the same stack with a layer of HfO₂, less this stack's.", "check_against_measurements": "This method missed its check: for six elements, differences between mean shifts were 0.32 V off, where 0.25 was allowed and predicting no change gives 0.44. That supports a large change's direction, and not its size. The other quantities are unchecked. No measured shift was compared for Ca. Measured with Sr alone, in other stacks: the most negative of five caps of unknown dose (Kirsch et al., Applied Physics Letters, 2008), whose shifts were 0.25 to 0.6 V in size (Sivasubramani et al., VLSI Symposium 2007).", "limits": "There is no silicon channel, gate metal or fixed charge, and the layer was put at the interface by hand. The potentials have no explicit long-range electrostatics. PET-MAD's energies favour large dipoles more than r²SCAN's do, so it probably exaggerates differences between layers. The slab's free faces can set its gap. The melt's height is fixed by an assumed volume for each oxide, which the added thickness mostly repeats.", "note": "This is one small glass. Its step scatters from glass to glass by 0.6 to 1.2 V, depending on the layer, so only the mean of many is a prediction. A state's shares are as the DFT code divides it among the atoms, and another division would give other shares.", "zero_of_the_shifts": "The blank only adds HfO₂ to HfO₂, which should shift nothing, yet its vacuum step lies 0.26 ± 0.05 V from that of the stack with no layer, for an unknown cause. So the zero of these shifts is unsure by about that much, and those from the blank were mostly more negative than the measured ones.", "threshold_shift_of_all_cells_V": {"mean": -1.178, "standard_error": 0.075, "cells": 127, "mean_from_the_stack_with_no_layer": -0.917}, "r2SCAN": {"vacuum_step_hafnia_less_silica_eV": -0.036, "slab_gap_eV": 4.165, "highest_filled_state_shares": {"Si": 0.01, "O": 0.94, "Hf": 0.03, "Ca": 0.0, "Sr": 0.02}, "lowest_empty_state_shares": {"Si": 0.21, "O": 0.72, "Hf": 0.02, "Ca": 0.03, "Sr": 0.02}, "threshold_shift_V": -1.337, "largest_force_left_eV_per_angstrom": 0.116, "dopants": {"Ca": {"effective_coordination_number": 4.73, "oxygen_bond_angstrom": 2.289, "share_of_its_oxygens_on_Si": 0.6, "share_of_its_oxygens_on_Hf": 0.65}, "Sr": {"effective_coordination_number": 5.63, "oxygen_bond_angstrom": 2.531, "share_of_its_oxygens_on_Si": 0.6, "share_of_its_oxygens_on_Hf": 0.6}}, "Si_O_Si_bridges": 40, "oxygens_on_one_Si": 16, "O_O_bonds": 0}, "structure_from_the_learned_potentials": {"cell_angstrom": [10.5, 10.5, 29.0], "elements": "Si Si Si O Si O Si O O O O Si Si Si Si O O Si O Si Si O O Si O Si O O Si O O Si O Si O Si Si O Si Si Si O O O O O O O O Si O O O O Si O O O O O O O O O O O O O O O O O O Hf Hf O O O O O O O O O Hf O O O O O O O O Hf O O O Hf O Hf O O Hf O Hf Hf Hf O O O Hf O O Hf Hf O O Hf O O Hf Hf O O O Hf Hf O O Hf Hf O Hf O O O O Hf Hf O O Hf O O Ca Ca O Ca Ca O Sr O Sr Sr O O O O Sr O", "tags": "1011110001110111010111011010011010000100011100000101010010010000010101112111121121112221222121112212112211222222221122221121211112112121121212211111111111111111", "positions_angstrom": [[1.949, 1.568, 14.137], [4.583, 10.281, 6.359], [4.535, 6.179, 10.797], [9.708, 10.301, 12.312], [8.551, 0.073, 16.506], [8.292, 3.84, 10.337], [7.96, 3.932, 8.745], [3.571, 0.845, 5.601], [2.392, 4.998, 7.863], [5.694, 3.142, 14.365], [5.697, 6.854, 9.9], [8.812, 6.817, 12.388], [2.43, 1.911, 6.118], [5.031, 1.913, 13.552], [4.381, 3.093, 10.668], [3.074, 0.696, 10.124], [4.439, 0.126, 7.962], [3.445, 6.6, 13.679], [9.932, 1.533, 7.617], [8.61, 3.941, 11.959], [10.032, 0.097, 10.798], [2.003, 1.139, 12.553], [4.771, 2.489, 9.14], [2.039, 1.568, 11.03], [4.877, 4.596, 10.833], [3.667, 1.329, 8.764], [3.09, 6.267, 10.001], [2.744, 3.464, 5.69], [8.448, 7.494, 6.916], [7.995, 7.915, 13.19], [5.684, 0.484, 13.779], [3.612, 7.319, 6.646], [1.563, 0.284, 14.962], [7.721, 10.218, 6.178], [0.664, 5.128, 5.997], [2.115, 6.365, 8.695], [6.062, 6.389, 8.385], [0.579, 1.315, 10.452], [2.249, 4.91, 6.238], [8.604, 1.15, 8.471], [9.87, 1.815, 6.014], [4.857, 2.23, 11.936], [0.112, 9.212, 10.065], [9.072, 7.192, 10.796], [9.361, 3.34, 5.676], [0.924, 1.578, 5.549], [7.606, 2.42, 8.286], [9.434, 7.773, 8.194], [8.337, 8.736, 5.876], [10.047, 7.752, 9.66], [4.711, 6.505, 7.524], [7.966, 5.417, 12.369], [7.852, 10.403, 7.79], [5.898, 8.573, 15.979], [9.651, 4.77, 6.42], [9.295, 4.494, 7.992], [0.722, 6.569, 9.51], [6.132, 10.405, 5.832], [3.072, 6.178, 5.59], [10.221, 4.019, 12.22], [4.128, 8.732, 6.06], [7.008, 7.414, 7.61], [8.808, 6.131, 6.086], [6.715, 4.896, 8.374], [2.352, 7.602, 7.656], [2.674, 3.104, 10.8], [8.712, 0.802, 5.434], [2.3, 5.414, 13.366], [2.51, 1.845, 7.745], [8.748, 0.679, 9.994], [2.737, 7.994, 14.049], [4.285, 6.816, 12.222], [8.776, 1.63, 23.492], [3.399, 6.926, 19.49], [8.465, 10.355, 19.467], [4.618, 6.801, 17.885], [7.362, 8.65, 19.528], [8.746, 3.38, 21.538], [2.218, 8.469, 19.24], [8.076, 1.443, 15.752], [1.092, 8.616, 23.566], [9.835, 8.719, 19.822], [7.408, 4.945, 19.459], [9.931, 5.086, 19.888], [4.9, 5.118, 22.022], [8.78, 8.622, 23.502], [8.743, 10.369, 21.546], [1.12, 5.361, 16.038], [6.02, 3.371, 21.726], [3.53, 1.622, 23.504], [8.749, 6.88, 21.537], [4.589, 1.644, 19.821], [0.776, 6.874, 21.737], [3.343, 3.34, 19.388], [6.827, 4.251, 16.57], [9.844, 3.315, 17.88], [3.532, 8.613, 23.492], [7.49, 6.871, 23.118], [2.118, 1.661, 19.792], [10.156, 5.126, 22.024], [4.66, 5.077, 19.917], [7.189, 6.838, 17.773], [7.485, 3.375, 23.118], [3.497, 6.851, 21.544], [8.594, 6.902, 19.338], [3.269, 10.335, 19.343], [10.156, 8.621, 22.035], [3.491, 10.375, 21.548], [3.492, 3.362, 21.538], [3.53, 5.109, 23.498], [10.157, 1.623, 22.03], [1.089, 1.624, 23.561], [1.087, 5.124, 23.556], [7.488, 10.373, 23.126], [5.918, 8.566, 17.931], [1.936, 3.232, 17.764], [0.768, 3.373, 21.74], [2.241, 10.369, 23.136], [6.341, 8.619, 23.55], [0.77, 10.371, 21.752], [8.632, 3.33, 19.5], [5.922, 5.181, 18.146], [6.335, 5.122, 23.548], [1.21, 2.965, 14.456], [8.777, 5.13, 23.489], [0.552, 5.0, 17.956], [7.623, 3.233, 14.996], [1.882, 0.093, 17.821], [9.045, 9.496, 15.449], [2.24, 6.865, 23.129], [0.784, 1.662, 18.314], [4.676, 8.626, 19.895], [4.9, 1.623, 22.028], [9.955, 1.581, 19.932], [6.338, 1.628, 23.551], [7.476, 1.709, 19.342], [9.992, 6.745, 17.897], [4.908, 8.617, 22.026], [0.359, 4.824, 14.27], [6.015, 10.372, 21.742], [4.566, 10.198, 17.788], [2.24, 3.369, 23.127], [6.022, 6.868, 21.728], [2.163, 5.347, 19.12], [7.76, 10.144, 13.536], [5.825, 1.585, 17.892], [3.568, 1.886, 14.378], [0.534, 8.767, 17.867], [1.364, 5.132, 11.346], [4.506, 6.04, 14.733], [6.896, 6.668, 15.106], [9.692, 0.257, 17.702], [3.42, 4.102, 15.689], [0.463, 8.926, 13.891], [4.616, 3.556, 17.818], [7.973, 2.838, 12.945], [10.3, 6.566, 13.07], [7.34, 10.208, 17.56], [3.968, 9.74, 15.27], [9.003, 4.65, 14.895]]}, "structure_after_r2SCAN": {"cell_angstrom": [10.5, 10.5, 29.0], "elements": "Si Si Si O Si O Si O O O O Si Si Si Si O O Si O Si Si O O Si O Si O O Si O O Si O Si O Si Si O Si Si Si O O O O O O O O Si O O O O Si O O O O O O O O O O O O O O O O O O Hf Hf O O O O O O O O O Hf O O O O O O O O Hf O O O Hf O Hf O O Hf O Hf Hf Hf O O O Hf O O Hf Hf O O Hf O O Hf Hf O O O Hf Hf O O Hf Hf O Hf O O O O Hf Hf O O Hf O O Ca Ca O Ca Ca O Sr O Sr Sr O O O O Sr O", "tags": "1011110001110111010111011010011010000100011100000101010010010000010101112111121121112221222121112212112211222222221122221121211112112121121212211111111111111111", "positions_angstrom": [[2.096, 1.508, 14.116], [4.583, 10.281, 6.359], [4.557, 6.201, 10.783], [9.736, 10.254, 12.294], [8.901, 0.099, 16.424], [8.337, 3.821, 10.312], [7.96, 3.932, 8.745], [3.571, 0.845, 5.601], [2.392, 4.998, 7.863], [5.874, 3.034, 14.336], [5.719, 6.87, 9.887], [8.967, 6.747, 12.361], [2.43, 1.911, 6.118], [5.173, 1.848, 13.496], [4.409, 3.092, 10.67], [3.072, 0.67, 10.104], [4.439, 0.126, 7.962], [3.58, 6.599, 13.647], [9.932, 1.533, 7.617], [8.749, 3.89, 11.911], [10.043, 0.092, 10.79], [2.08, 1.046, 12.539], [4.771, 2.489, 9.14], [2.062, 1.542, 11.036], [4.867, 4.612, 10.823], [3.667, 1.329, 8.764], [3.111, 6.293, 9.983], [2.744, 3.464, 5.69], [8.448, 7.494, 6.916], [8.193, 7.821, 13.226], [5.786, 0.4, 13.682], [3.612, 7.319, 6.646], [1.711, 0.244, 14.968], [7.721, 10.218, 6.178], [0.664, 5.128, 5.997], [2.115, 6.365, 8.695], [6.062, 6.389, 8.385], [0.592, 1.314, 10.473], [2.249, 4.91, 6.238], [8.604, 1.15, 8.471], [9.87, 1.815, 6.014], [4.956, 2.227, 11.902], [0.132, 9.22, 10.031], [9.082, 7.191, 10.772], [9.361, 3.34, 5.676], [0.924, 1.578, 5.549], [7.606, 2.42, 8.286], [9.434, 7.773, 8.194], [8.337, 8.736, 5.876], [10.06, 7.758, 9.651], [4.711, 6.505, 7.524], [8.115, 5.357, 12.356], [7.852, 10.403, 7.79], [6.228, 8.619, 15.862], [9.651, 4.77, 6.42], [9.295, 4.494, 7.992], [0.729, 6.574, 9.501], [6.132, 10.405, 5.832], [3.072, 6.178, 5.59], [10.359, 3.941, 12.126], [4.128, 8.732, 6.06], [7.008, 7.414, 7.61], [8.808, 6.131, 6.086], [6.715, 4.896, 8.374], [2.352, 7.602, 7.656], [2.712, 3.07, 10.82], [8.712, 0.802, 5.434], [2.481, 5.398, 13.272], [2.51, 1.845, 7.745], [8.761, 0.676, 9.987], [2.865, 7.965, 14.093], [4.373, 6.895, 12.185], [9.21, 1.629, 23.376], [3.809, 6.927, 19.381], [8.881, 10.34, 19.373], [5.01, 6.802, 17.752], [7.773, 8.641, 19.445], [9.18, 3.38, 21.422], [2.638, 8.466, 19.11], [8.328, 1.477, 15.744], [1.526, 8.615, 23.45], [10.261, 8.728, 19.688], [7.839, 4.922, 19.302], [10.363, 5.077, 19.766], [5.334, 5.117, 21.906], [9.214, 8.621, 23.386], [9.177, 10.368, 21.43], [1.423, 5.334, 15.934], [6.454, 3.37, 21.61], [3.964, 1.621, 23.388], [9.183, 6.879, 21.421], [5.005, 1.637, 19.707], [1.21, 6.873, 21.621], [3.744, 3.332, 19.29], [7.063, 4.319, 16.383], [10.244, 3.304, 17.766], [3.966, 8.612, 23.376], [7.924, 6.87, 23.002], [2.521, 1.654, 19.677], [10.59, 5.125, 21.908], [5.081, 5.088, 19.803], [7.576, 6.851, 17.67], [7.919, 3.375, 23.002], [3.931, 6.85, 21.428], [9.001, 6.909, 19.22], [3.685, 10.341, 19.244], [10.59, 8.62, 21.919], [3.925, 10.374, 21.432], [3.926, 3.361, 21.422], [3.964, 5.108, 23.382], [10.591, 1.622, 21.914], [1.523, 1.623, 23.445], [1.521, 5.123, 23.44], [7.922, 10.372, 23.01], [6.318, 8.573, 17.833], [2.329, 3.235, 17.661], [1.202, 3.372, 21.624], [2.675, 10.368, 23.02], [6.775, 8.618, 23.434], [1.204, 10.37, 21.636], [9.048, 3.306, 19.396], [6.301, 5.19, 18.055], [6.769, 5.121, 23.432], [1.371, 2.914, 14.405], [9.211, 5.129, 23.373], [0.939, 4.988, 17.889], [7.841, 3.204, 14.896], [2.313, 0.092, 17.7], [9.311, 9.538, 15.329], [2.674, 6.864, 23.013], [1.195, 1.65, 18.194], [5.1, 8.621, 19.766], [5.334, 1.622, 21.912], [10.376, 1.569, 19.814], [6.772, 1.628, 23.435], [7.893, 1.702, 19.22], [10.4, 6.752, 17.788], [5.342, 8.616, 21.91], [0.597, 4.78, 14.236], [6.449, 10.371, 21.626], [4.969, 10.214, 17.69], [2.674, 3.368, 23.011], [6.456, 6.867, 21.612], [2.586, 5.347, 19.0], [7.826, 9.986, 13.58], [6.229, 1.587, 17.782], [3.714, 1.832, 14.316], [0.958, 8.763, 17.743], [1.429, 5.156, 11.323], [4.68, 6.025, 14.65], [7.05, 6.603, 15.043], [10.087, 0.266, 17.567], [3.746, 4.05, 15.634], [0.628, 8.917, 13.801], [5.006, 3.541, 17.734], [8.111, 2.778, 12.879], [10.501, 6.505, 12.92], [7.73, 10.181, 17.492], [4.157, 9.708, 15.311], [9.242, 4.602, 14.797]]}, "run_times": ["melt and quench of 2 cells with the learned potential PET-MAD, 64 runs (160 atoms): 1,929 to 5,325 s each on 4 vCPUs (AMD EPYC, Intel Xeon).", "r²SCAN relaxation, 127 runs (160 atoms): 106 to 887 s each on 16 vCPUs (AMD EPYC, Intel Xeon).", "HSE06 single point, 4 runs (160 atoms): 398 to 723 s each on 16 vCPUs (AMD EPYC, Intel Xeon)."]}